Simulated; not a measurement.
{"formula": "Al2C", "space_group": "P6_3/mmc", "property": "relaxed structure and formation energy", "method": {"name": "r²SCAN", "program": "dft", "known_error": "On alloys and other crystals with few anions or none in our tests, it missed measured formation enthalpies by 0.05 eV per atom and volumes by 1.5% on average. Its competing phases and elements may have used any of our builds. Put on one zero, their energies agreed within 0.13 meV per atom in nine of ten, but about one magnetic run in fifty ended in another state."}, "notes": ["A learned potential took the relaxation's first steps, and DFT finished it. No distortion of lower symmetry was looked for, except any that an order of spins or orbitals brings, so the crystal may be unstable against one.", "The hull is built from a list of measured and predicted phases of these elements, in the same method. Most of those were relaxed by a learned potential and then loosely by DFT, which in a few left the potential's cell as it was.", "The formation energy is relative to fcc Al and graphite.", "Our list of phases has no other structure of this formula, so none was compared."], "caution": "Some of these results are doubtful; see the notes after them.", "values": {"formation_energy_eV_per_atom": -0.07, "energy_above_hull_meV_per_atom": 101, "cohesive_energy_eV_per_atom": 5.0, "band_gap_eV": 0.07, "gap_is_direct": false, "least_direct_gap_eV": 0.87, "density_g_per_cm3": 2.78, "volume_Å3_per_atom": 13.12, "magnetic_order": "none", "dimensions_of_bonding": 3, "is_polar": false, "nearest_neighbours_Å": {"Al–C": 2.07}, "neighbours": {"Al": "3 C at 2.07 Å and 1 Al at 2.62 Å [AlC₃, with angles of 98°]", "C": "6 Al at 2.07 Å [CAl₆ octahedron, angles 82 to 98°]"}, "lowest_mixture_of_other_formulas": [{"formula": "Al4C3", "space_group": "R-3m", "share_of_atoms": 0.778, "formation_energy_eV_per_atom": -0.22, "structure_is_from": "the Materials Project"}, {"formula": "Al", "share_of_atoms": 0.222}], "energy_above_that_mixture_meV_per_atom": 101}, "structure": {"cell": {"a": 3.121, "c": 9.332}, "sites": [["Al", "4f", "1/3", "2/3", 0.1096], ["C", "2a", 0, 0, 0]], "relaxed_in": "r²SCAN", "before_relaxation": {"source": "a calculated one from the Alexandria database", "space_group": "P6_3/mmc", "cell": {"a": 3.135, "c": 9.352}, "sites": [["Al", "4f", "1/3", "2/3", 0.1102], ["C", "2a", 0, 0, 0]]}}, "notes_on_the_results": {"notes": ["With a gap as narrow as this crystal's, r²SCAN can put the wrong valley lowest, as it does in Ge.", "Through its 3 C, Al shares edges with 3 Al, and corners with 9 Al (Al–C–Al 98 to 180°).", "No moments survive from a start with parallel spins.", "The band gap is indirect, from a point near k = (0.11, 0.11, 0) to M. The least direct gap lies at M. Here k is in the reciprocal axes of the conventional cell.", "In r²SCAN, a gap as narrow as this crystal's is often half the real one, or less."]}, "run_times": {"relaxation_and_ground_state": ["The learned potential PET-MAD, first guess at the structure, which DFT may not use (6 atoms): 10 s on 4 vCPUs (Intel Xeon).", "r²SCAN single point, 3 runs (6 atoms): from 3 s (1,536 k-points) to 4 s (576 k-points) on 4 vCPUs, summing to 11 s.", "r²SCAN relaxation (6 atoms, 324 k-points, 6 steps): 5 s on 4 vCPUs (Intel Xeon 6975P-C).", "r²SCAN single point with band energies, 3 runs (6 atoms, 845 k-points): from 5 s (bands at 8 k-points) to 9 s (bands at 34 k-points) on 4 vCPUs, summing to 22 s.", "Together these used 3.2 vCPU-minutes."]}}